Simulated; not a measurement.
{"formula": "MgIr2B2", "space_group": "I4/mmm", "property": "electric field gradients and quadrupole couplings", "method": {"name": "r²SCAN", "program": "dft", "known_error": "These runs use's own PAW data, which differ from the ground state's."}, "notes": ["The gradients are for atoms at rest. Vzz is the tensor's principal value of largest size. A coupling is the size of eQVzz/h, for the isotope's tabulated quadrupole moment Q (Stone, IAEA, INDC(NDS)-0833, 2021).", "Spin–orbit coupling is left out, which can move the gradients at and beside Ir. In our tests it moved some heavy elements' by next to nothing, and Bi's in Bi₂Se₃ by over half."], "caution": "Some of these results are doubtful; see the notes after them.", "values": {"sites": {"Mg": {"Vzz_1e21_V_per_m2": -2.45, "asymmetry": 0.0, "isotope": "25Mg", "quadrupole_coupling_size_MHz": 11.8, "highest_NQR_line_MHz": 3.54}, "Ir": {"Vzz_1e21_V_per_m2": 34.8, "asymmetry": 0.0, "Vzz_axis": "along c", "isotope": "191Ir", "quadrupole_coupling_size_MHz": 687, "highest_NQR_line_MHz": 344}, "B": {"Vzz_1e21_V_per_m2": -0.69, "asymmetry": 0.0, "isotope": "11B", "quadrupole_coupling_size_MHz": 0.682, "highest_NQR_line_MHz": 0.341}}}, "structure": {"cell": {"a": 3.825, "c": 8.144}, "sites": [["Mg", "2a", 0, 0, 0], ["Ir", "4d", 0, 0.5, 0.25], ["B", "4e", 0, 0, 0.3848]], "relaxed_in": "r²SCAN", "starting_structure": "a calculated one from the Open Quantum Materials Database"}, "ground_state": {"method": "r²SCAN", "program": "dft", "energy_above_hull_meV_per_atom": 12, "magnetic_order": "none"}, "notes_on_the_results": {"notes": ["By Löwdin's projections in the DFT code, Ir's d orbitals hold 8.05 electrons, and dxy + dx²−y² − (dxz + dyz)/2 − dz² is −0.32, with z along the axis of Vzz. These counts move charge from anions to cations, so they compare only between sites with like neighbours, and to about 0.03 electron. A positive imbalance makes Vzz more positive, but uneven p orbitals, which aren't counted, often outweigh it.", "The gradient at Ir is less sure than the known error says.", "At Mg and B, a coarser mesh of k-points may change the gradient by up to a quarter, or by 0.04 × 10²¹ V/m² where it is small.", "The remaining notes are on the crystal's structure and ground state.", "The crystal lies 12 meV per atom above another structure of this formula, one built by analogy with a form of CaIr₂B₂, in space group Fddd."]}, "run_times": {"this_property": ["r²SCAN single point with electric field gradients (5 atoms, 6,615 k-points): 48 s on 4 vCPUs (Intel Xeon).", "r²SCAN single point with electric field gradients on a coarser k-mesh as a check (5 atoms, 3,200 k-points): 16 s on 4 vCPUs (Intel Xeon).", "r²SCAN single point (5 atoms, 1,600 k-points): 9 s on 4 vCPUs (AMD EPYC).", "Together these used 4.9 vCPU-minutes."]}}